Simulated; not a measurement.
{"formula": "BaPd2S4", "space_group": "P2_1/m", "property": "band gap's change with temperature", "method": {"name": "the non-adiabatic theory of Allen, Heine and Cardona, with r²SCAN's electrons and harmonic phonons from displaced atoms in a supercell, and a learned potential's thermal expansion", "program": "VASP 6.6.1, with our DFT code for the Born charges, the electronic permittivity and the expansion's effect on the gap; UPET 0.3.1 for the learned potentials; phonopy 4.13.0 to test the phonons; and our own scripts for the force constants, the longest polar waves, Fröhlich's estimate and the expansion", "known_error": "In our tests on tetrahedral group IV, III–V and II–VI semiconductors, 12 slopes near 300 K were typically 12% off measurement, mostly too gentle, and 15 zero-point shifts 40% off (most against the values in Miglio et al., arXiv:2011.12765), mostly too large in size, but other crystals may err far more: in LiH the method missed nearly all of the gap's measured fall from 0 to 300 K."}, "notes": ["Each shift, and each change of the cell, is from the static crystal, whose atoms are at rest. A band edge's shift is positive upward in energy. The edges' wave vectors are the ground state's, and a real or warm crystal may order its valleys otherwise. Excitons, spin–orbit coupling and the phonons' anharmonicity are left out.", "The thermal expansion is by the quasi-harmonic approximation to first order, in the learned potential PET-OMAD, on a structure that the potential relaxed and DFT didn't. Its strains are put on the cell that is given, and DFT gives their effect on the gap.", "Such potentials' expansions are typically 10 to 20% off measurement, and sometimes far more, and they often err on which axis expands more.", "The phonons were calculated in one supercell, of 56 atoms and with one wave vector for its electrons, and interpolated to a mesh of 12×12×12, with a correction for longer polar waves.", "A broadening of the levels by 20 meV leaves the polar phonons' part of the slope unsure by about 20%, and usually too steep.", "Fröhlich's binding, αħω, is what the field of the polar phonons alone would give a carrier at its band edge, and is only for comparison. Its mass is the square of the mean of √m over directions and over the edge's bands, a polar phonon's energy from the edge.", "A band edge's k is in the reciprocal vectors of the cell that is given.", "The gap at 300 K is the ground state's gap plus the shift, so it has that gap's error."], "caution": "Some of these results are doubtful; see the notes after them.", "values": {"slope_at_300_K_meV_per_K": -0.42, "zero_point_shift_meV": -86, "shift_at_300_K_meV": -175, "change_from_0_to_300_K_meV": -89, "band_gap_at_300_K_in_r²SCAN_eV": 0.9, "by_vibrations_at_a_fixed_lattice": {"slope_at_300_K_meV_per_K": -0.44, "zero_point_shift_meV": -86, "shift_at_300_K_meV": -181}, "by_thermal_expansion": {"slope_at_300_K_meV_per_K": 0.02, "zero_point_shift_meV": 0, "shift_at_300_K_meV": 6}, "valence_edge_at_a_fixed_lattice": {"at": "a point near k = (0.29, 0.22, 0.14)", "slope_at_300_K_meV_per_K": 0.22, "zero_point_shift_meV": 49, "shift_at_300_K_meV": 97}, "conduction_edge_at_a_fixed_lattice": {"at": "the zone-boundary point k = (0.5, 0, −0.5)", "slope_at_300_K_meV_per_K": -0.22, "zero_point_shift_meV": -37, "shift_at_300_K_meV": -84}, "frohlich_coupling": {"hole": 1.6, "electron": 1.3}, "frohlich_binding_meV": {"hole": 24, "electron": 20}, "frohlich_mass_m_e": {"hole": 1.6, "electron": 1.0}, "mean_electronic_permittivity": 9.0, "mean_static_permittivity": 14.4, "mean_polar_phonon_meV": 15, "mean_phonon_meV": 26, "rms_displacement_along_one_axis_pm": {"S": {"0 K": 5.2, "300 K": 10.3}, "Pd": {"0 K": 3.8, "300 K": 9.4}, "Ba": {"0 K": 4.3, "300 K": 11.9}}, "volume_change_in_a_learned_potential_percent": {"0 K": 0.42, "300 K": 1.13}, "axes_change_at_300_K_in_a_learned_potential_percent": {"a": 0.32, "b": 0.48, "c": 0.24}}, "structure": {"cell": {"a": 6.752, "b": 6.819, "c": 7.27, "beta": 110.03}, "sites": [["Ba", "2e", 0.2851, 0.25, 0.4945], ["Pd", "2a", 0, 0, 0], ["Pd", "2e", 0.5172, 0.25, 0.0109], ["S", "2e", 0.0264, 0.25, 0.7877], ["S", "2e", 0.7964, 0.25, 0.5096], ["S", "4f", 0.3676, 0.0047, 0.1443]], "relaxed_in": "r²SCAN", "starting_structure": "a calculated one from the Materials Project"}, "ground_state": {"method": "r²SCAN", "program": "our DFT code", "energy_above_hull_meV_per_atom": 0, "band_gap_eV": 1.07, "magnetic_order": "none"}, "notes_on_the_results": {"notes": ["A second learned potential, PET-MAD, gives its own expansion, likewise of a structure that it relaxed, which moves the gap by −4 meV at 0 K and −18 meV at 300 K, with a slope of −0.058 meV/K.", "Halving that mesh moves the shifts at 0 and 300 K by 8 and 1 meV, and the slope by 0.04 meV/K.", "The valence edge's shift was taken 0.07 Å⁻¹ from it, at the nearest point that the sums' meshes hold, which makes it less sure.", "In VASP's runs for the vibrations, the gap between the wave vectors of the ground state's edges is 1.08 eV before any shift.", "The remaining notes are on the crystal's structure and ground state.", "At its size, the gap in r²SCAN is typically 20 to 40% too narrow, by our tests, and can be under half the real one."]}, "run_times": {"this_property": ["Our DFT code, r²SCAN single point, 8 runs (14 atoms): from 16 s (72 k-points) to 30 s (120 k-points) on 4 vCPUs (Intel Xeon), summing to 3.2 min.", "Our DFT code, r²SCAN DFPT permittivity and Born charges with their ground state (14 atoms, 72 k-points, 288-point k-mesh for the field's response in a reduced basis): 4.1 min on 16 vCPUs (Intel Xeon).", "The learned potential PET-OMAD, relaxation, and quasi-harmonic phonons in supercells (14-atom unit cell): 2.7 min on 4 vCPUs (AMD EPYC).", "Our DFT code, r²SCAN single point with band energies, 7 runs (14 atoms, 36 k-points, bands at 63 k-points): 8 to 14 s each on 16 vCPUs (Intel Xeon), summing to 70 s.", "Our DFT code, r²SCAN single point with band energies (14 atoms, 36 k-points, bands at 1 k-point): 9 s on 4 vCPUs (Intel Xeon).", "The learned potential PET-MAD, relaxation, and quasi-harmonic phonons in supercells (14-atom unit cell): 3.9 min on 4 vCPUs (AMD EPYC)."]}}